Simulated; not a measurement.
{"property": "how strain changes a point defect's energies", "host": "fcc Ir", "formula": "Ir", "defect": "Ag on a site of Ir", "symbol": "Ag_Ir", "method": "Plane-wave PAW DFT, in a supercell of 108 sites with 6×6×6 k-points, Methfessel–Paxton smearing of 0.2 eV and the defect's own symmetry, at 0 K and without vibrations, dispersion or spin–orbit coupling. It started on that site and was rattled and relaxed, and no other site was searched. PBEsol relaxed the atoms to 0.005 eV/Å without strain, and to 0.01 at each strain of the series. r²SCAN and RPBE each moved the atoms again, without strain. Each method has its own lattice and elastic constants, and its cutoff's middle is 390 eV in PBEsol, 570 eV in r²SCAN and 390 eV in RPBE. Each relaxed cell was searched for lower electronic states of that symmetry. A strained one starts from the unstrained structure and magnetic order, so another form may come lower under strain. Dipoles come from the stress less the perfect supercell's, averaged over the defect's own symmetry.", "known_error": "On about 4×4×4 k-points the main method (PBEsol, or RPBE in Fe, Co and Ni) missed 63 measured volumes of solutes and vacancies in elemental metals by just over 25% of their mean size on average, with every clear sign right, which narrowly fails a mark that was set beforehand. It was worst in iron and for both vacancies that were checked, whose contractions came out about twice the measured ones. No compound was checked. The series' departures from straight lines depend on the k-mesh, and are unsure.", "definitions": "Strain and stress are positive in tension. The conventional cell's a lies along x and its b in the plane of x and y, and tensors are listed as xx, yy, zz, yz, xz and xy. The elastic dipole is minus the formation energy's slope in the strain, with the atoms' chemical potentials fixed. The relaxation volume is that energy's slope in the pressure, where 1 Å³ is 6.24 meV/GPa. It's the crystal's change of volume at a fixed number of sites. An atom's listed neighbours are only its nearest, and may leave out bonds that are over about a tenth longer. Under biaxial strain the crystal is a film on the named plane with a free face, and under uniaxial stress a bar along the named direction with free sides, both by linear elasticity.", "notes": [], "host_crystal": {"space_group": "Fm-3m", "a_b_c_Å": {"PBEsol": [3.83, 3.83, 3.83], "r²SCAN": [3.845, 3.845, 3.845], "RPBE": [3.886, 3.886, 3.886]}, "volume_per_atom_Å3": {"PBEsol": 14.05, "r²SCAN": 14.21, "RPBE": 14.67}, "bulk_modulus_GPa": {"PBEsol": 387, "r²SCAN": 378, "RPBE": 332}, "elastic_constants_in_PBEsol_GPa": {"C11": 649, "C12": 257, "C44": 286}}, "structure_in_PBEsol": {"point_group_within_0.04_Å": "m-3m", "in_words": "One Ag has 12 Ir at 2.75 Å, and lies on a site of Ir, which in the perfect crystal has 12 neighbours at a mean 2.71 Å.", "nearest_atoms_Å": ["Ag 0.00 0.00 0.00", "Ir 1.94 1.94 0.00", "Ir 1.94 0.00 1.94", "Ir 1.94 0.00 -1.94", "Ir -1.94 1.94 0.00", "Ir -1.94 -1.94 0.00", "Ir 0.00 -1.94 -1.94", "Ir -1.94 0.00 1.94", "Ir 0.00 1.94 1.94", "Ir 0.00 -1.94 1.94", "Ir 1.94 -1.94 0.00", "Ir -1.94 0.00 -1.94", "Ir 0.00 1.94 -1.94"]}, "Bader_charges_and_volumes_in_PBEsol": "Ag +0.14 e and 12.8 Å³", "elastic_dipole_eV": {"PBEsol": [4.9, 4.9, 4.9, 0.0, 0.0, 0.0], "r²SCAN": [5.4, 5.4, 5.4, 0.0, 0.0, 0.0], "RPBE": [5.5, 5.5, 5.5, 0.0, 0.0, 0.0]}, "relaxation_volume_Å3": {"PBEsol": 2.0, "r²SCAN": 2.3, "RPBE": 2.7}, "slopes_of_the_formation_energy": {"meV_per_%_of_biaxial_strain": {"(1 1 1)": {"PBEsol": -73, "r²SCAN": -81, "RPBE": -83}}, "meV_per_%_of_strain_under_uniaxial_stress": {"[1 0 0]": {"PBEsol": -21, "r²SCAN": -24, "RPBE": -25}}}, "agreement_of_the_methods": "Each of the defect's volumes and slopes has 3 methods. Of the 3 that aren't close to zero, they agree on every sign, and their range is a median 13% of the largest size.", "series_in_PBEsol": {"hydrostatic_pressure": {"volume_change_%": [-1.5, 0.0, 1.5], "pressure_GPa": [6.04, 0.0, -5.57], "defect": {"change_in_formation_energy_meV": [72, 0, -76], "mean_distance_from_Ag_to_its_12_nearest_Ir_Å": [2.728, 2.745, 2.762]}}, "biaxial_strain_on_(1 1 1)": {"strain_%": [-2.0, -1.0, 0.0, 1.0, 2.0], "stress_GPa": [-19.63, -9.21, 0.0, 8.11, 15.22], "volume_change_per_unit_strain": 1.49, "defect": {"change_in_formation_energy_meV": [111, 65, 0, -81, -179], "mean_distance_from_Ag_to_its_12_nearest_Ir_Å": [2.714, 2.729, 2.745, 2.762, 2.78]}}, "uniaxial_stress_along_[1 0 0]": {"strain_%": [-1.0, 0.0, 1.0], "stress_GPa": [-5.1, 0.0, 4.96], "volume_change_per_unit_strain": 0.43, "defect": {"change_in_formation_energy_meV": [18, 0, -25], "mean_distance_from_Ag_to_its_12_nearest_Ir_Å": [2.74, 2.745, 2.75]}}}, "run_times": ["PBEsol relaxation, in the DFT code (108 atoms): 44 s on 32 vCPUs (AMD EPYC).", "PBEsol relaxation and search for lower states of the perfect supercell, in the DFT code (108 atoms): 84 s on 32 vCPUs (AMD EPYC).", "PBEsol relaxation and search for lower states, in the DFT code (108 atoms): 256 s on 32 vCPUs (AMD EPYC).", "PBEsol relaxations and searches for lower states under strain of the perfect supercell, in the DFT code, 3 runs (108 atoms): 140 to 717 s each on 32 vCPUs (AMD EPYC).", "PBEsol relaxations and searches for lower states under strain, in the DFT code, 3 runs (108 atoms): 678 to 1,280 s each on 32 vCPUs (AMD EPYC).", "r²SCAN relaxation and search for lower states of the perfect supercell, in the DFT code (108 atoms): 157 s on 32 vCPUs (AMD EPYC).", "r²SCAN relaxation and search for lower states, in the DFT code (108 atoms): 1,421 s on 32 vCPUs (Intel Xeon).", "RPBE relaxation and search for lower states of the perfect supercell, in the DFT code (108 atoms): 80 s on 32 vCPUs (AMD EPYC).", "RPBE relaxation and search for lower states, in the DFT code (108 atoms): 327 s on 32 vCPUs (AMD EPYC)."]}